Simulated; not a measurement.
{"formula": "Fe3Rh2", "space_group": "R-3m", "property": "magnetic ground state among collinear orders", "method": {"name": "r²SCAN", "program": "dft", "known_error": "On metals of V to Ni other than oxides and halides in our tests, it told rightly whether a magnet has a net moment or is an antiferromagnet in 82 of 96, made strong magnets' net moments 14% too large on average, and gave moments to 13 of 22 that have no magnetic order. Its competing phases and elements may have used any of our builds. Put on one zero, their energies agreed within 0.13 meV per atom in nine of ten, but about one magnetic run in fifty ended in another state."}, "notes": ["The moments are spins alone, and a site's is that within a sphere whose radius is about 0.4 of its atom's shortest bond.", "A label such as Fe1 counts that element's sites, in the structure's order.", "Moments that are too large can reverse the polarisation's sign, as they do in iron.", "r²SCAN puts the magnetic metals Cr, Fe and Co too low in energy beside many of their compounds, so one that has been made can seem unstable, most of all where that element is among its competing phases.", "In our tests r²SCAN made most magnetic metals' net moments too large, a few by over half. A weak moment can be several times too large, and even a large one may not be real."], "caution": "Some of these results are doubtful; see the notes after them.", "structure": {"cell": {"a": 4.178, "c": 12.983}, "sites": [["Fe", "3a", 0, 0, 0], ["Fe", "6c", 0, 0, 0.1971], ["Rh", "6c", 0, 0, 0.3971]], "relaxed_in": "r²SCAN", "starting_structure": "a calculated one from the Alexandria database"}, "values": {"magnetic_order": "ferromagnetic", "kind_of_order_is_decided_in_this_method": true, "net_moment_μB_per_formula_unit": 11.27, "magnetisation_T": 2.01, "site_moments_μB": {"Fe1": 3.25, "Fe2": 3.14, "Rh": 1.09}, "spin_polarisation_at_fermi_level_percent": -50, "list_of_orders": [{"order": "parallel spins", "energy_meV_per_magnetic_atom": 0}, {"order": "spins opposed in none of the Fe2–Fe2 pairs at 2.54 Å, half of the Fe1–Fe2 pairs at 2.56 Å and all of the Fe2–Fe2 pairs at 4.28 Å", "energy_meV_per_magnetic_atom": 222}, {"order": "spins opposed in 1/3 of the Fe2–Fe2 pairs at 2.54 Å, none of the Fe1–Fe2 pairs at 2.56 Å and 1/3 of the Fe2–Fe2 pairs at 4.28 Å", "energy_meV_per_magnetic_atom": 222}, {"order": "spins opposed in all of the Fe2–Fe2 pairs at 2.54 Å, none of the Fe1–Fe2 pairs at 2.56 Å and none of the Fe2–Fe2 pairs at 4.28 Å", "energy_meV_per_magnetic_atom": 282}]}, "measured": ["Measured on Fe0.6Rh0.4 (alloy): saturation moment per atom 2.26 μB (0 K)."], "ground_state": {"method": "r²SCAN", "program": "dft", "energy_above_hull_meV_per_atom": 60}, "notes_on_the_results": {"notes": ["By their coarse meshes of k-points, the list's energies can be several meV off.", "The polarisation is averaged over about 0.1 eV, and is negative since it favours the minority spin.", "Another structure of this formula, one from Alexandria in space group I4/mmm, lies 47 meV per atom below the crystal.", "This is the lowest state found from 13 collinear starts. The list's distances and energies, per Fe, are from rougher runs with fewer k-points, on the structure relaxed from parallel spins. With the two compared states relaxed and with the full k-points, the best other state (spins opposed in 1/3 of the Fe2–Fe2 pairs at 2.54 Å, none of Fe1–Fe2 at 2.56 Å and 2/3 of Fe2–Fe2 at 4.28 Å) lies 216 meV per Fe higher. The list leaves out further states, from +226 up.", "The ground state leaves out spin–orbit coupling, which is strong on Rh, and can change or remove the moments, and with them the order and any gap."]}}